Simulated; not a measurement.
{"formula": "CuPuGeTe3", "space_group": "P2_1/m", "property": "magnetic ground state among collinear orders", "method": {"name": "r²SCAN+rVV10", "program": "dft", "known_error": "On compounds of Ce, Yb and the actinides in our tests, it told rightly whether a magnet has a net moment or is an antiferromagnet in 29 of 41, and gave moments to 30 of 43 that have no magnetic order."}, "notes": ["The moments are spins alone, and a site's is that within a sphere whose radius is about 0.4 of its atom's shortest bond.", "A label such as Te2 counts that element's sites, in the structure's order.", "The values with spin–orbit coupling rest on a further run, with no atom moved and the spins started along c. All the others leave it out. A small change in an actinide's spin doesn't show that the coupling matters little.", "A partly filled 5f shell has several states in r²SCAN, and a calculation can end in one that is up to 0.1 eV per atom above the lowest, with another gap and another ranking of the magnetic orders.", "The moments on plutonium are the spins alone, without the orbital moment, which opposes the spin and is usually as large or larger. The real moments on plutonium, and their order, may be quite different, or they may vanish. With five 5f electrons plutonium's real moment is about 1 μB at most, and with six it is zero, so a larger spin here doesn't mean a larger real moment."], "caution": "Some of these results are doubtful; see the notes after them.", "structure": {"cell": {"a": 8.833, "b": 4.141, "c": 9.135, "beta": 101.55}, "sites": [["Cu", "2e", 0.0668, 0.25, 0.0636], ["Pu", "2e", 0.1639, 0.25, 0.7343], ["Ge", "2e", 0.6516, 0.25, 0.6462], ["Te", "2e", 0.1125, 0.25, 0.3639], ["Te", "2e", 0.5801, 0.25, 0.3295], ["Te", "2e", 0.7639, 0.25, 0.9907]], "relaxed_in": "r²SCAN+rVV10", "starting_structure": "a calculated one from the Alexandria database"}, "values": {"magnetic_order": "antiferromagnetic", "kind_of_order_is_decided_in_this_method": true, "net_moment_μB_per_formula_unit": 0.0, "site_moments_μB": {"Pu": [5.04, -5.04], "Te2": [0.04, -0.04], "Te3": [0.04, -0.04]}, "with_spin_orbit": {"sizes_of_spin_moments_μB": {"Pu": 4.86}}, "without_it_on_the_same_k_points": {"sizes_of_spin_moments_μB": {"Pu": 5.05}}, "list_of_orders": [{"order": "the ground state's order (spins opposed in none of the Pu–Pu pairs at 4.14 Å, all at 5.11 Å, all at 6.46 Å and none at 7.18 Å)", "energy_meV_per_magnetic_atom": -125}, {"order": "spins opposed in none of the Pu–Pu pairs at 4.14 Å, none at 5.11 Å, none at 6.46 Å and all at 7.18 Å", "energy_meV_per_magnetic_atom": -63}, {"order": "spins opposed in none of the Pu–Pu pairs at 4.14 Å, all at 5.11 Å, none at 6.46 Å and all at 7.18 Å", "energy_meV_per_magnetic_atom": -47}, {"order": "spins opposed in none of the Pu–Pu pairs at 4.14 Å, none at 5.11 Å, all at 6.46 Å and none at 7.18 Å", "energy_meV_per_magnetic_atom": -43}, {"order": "parallel spins", "energy_meV_per_magnetic_atom": 0}, {"order": "spins opposed in all of the Pu–Pu pairs at 4.14 Å, half at 5.11 Å, half at 6.46 Å and half at 7.18 Å", "energy_meV_per_magnetic_atom": 13.7}]}, "ground_state": {"method": "r²SCAN+rVV10", "program": "dft", "energy_above_hull_meV_per_atom": 72}, "notes_on_the_results": {"notes": ["By their coarse meshes of k-points, the list's energies can be several meV off.", "Spins are parallel out to 4.14 Å, and opposed in all of the Pu–Pu pairs at 5.10 Å and in all at 6.47 Å. The spins form (100) layers 2.8 to 5.8 Å apart, two up and two down.", "This is the lowest state found from nine collinear starts. The list's distances and energies, per Pu, are from rougher runs with fewer k-points, on the structure relaxed from parallel spins. With the two compared states relaxed and with the full k-points, this state lies 5.8 meV per Pu below parallel spins. The list leaves out further states, from −5.6 up.", "The list's differences are far larger than the final runs', so its states probably have other fillings of the orbitals, and those differences aren't couplings of the spins.", "The ground state's band edges weren't searched for again with spin–orbit coupling, so its gap with that may be too wide.", "In r²SCAN+rVV10, a gap as narrow as this crystal's is often half the real one, or less."]}}